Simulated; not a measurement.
{"formula": "Rb5Li6B11O22", "space_group": "C2", "property": "the gap in a hybrid made for molecules, with unscreened exchange at long range", "method": {"name": "a long-range corrected hybrid, starting from the crystal as relaxed in r²SCAN", "program": "dft", "settings": {"hybrid": "LC-wPBE"}, "run_in": "LC-ωPBE", "as_run": ["The DFT code calculated the crystal as relaxed in r²SCAN, with no atom moved, in LC-ωPBE, which has no exact exchange at short range and 100% at long range, on PBE."], "in_general": "CAM-B3LYP (Yanai et al., 2004) and LC-ωPBE (Vydrov and Scuseria, 2006) lack a crystal's screening. Spin–orbit coupling and zero-point motion are left out. Allowing for those, in our tests CAM-B3LYP's gaps were 1 to 3 eV too wide in semiconductors and main-group oxides, and LC-ωPBE's 4 to 5, reaching 5 and 7 with partly filled d shells. CAM-B3LYP was within about 1 eV in alkali halides and alkaline-earth fluorides. The DFT code gives the levels and the moments. Our own scripts find the band edges, taking levels between the k-mesh's points from a like hybrid of shorter range."}, "notes": ["The DFT code calculated the crystal as relaxed in r²SCAN, with no atom moved, in LC-ωPBE, which has no exact exchange at short range and 100% at long range, on PBE."], "values": {"band_gap_by_LC-ωPBE_in_eV": 11.65}, "structure": {"cell": {"a": 11.636, "b": 7.111, "c": 13.756, "beta": 106.98}, "sites": [["Rb", "2a", 0, 0, 0], ["Rb", "4c", 0.1795, 0.145, 0.7873], ["Rb", "4c", 0.2019, 0.3383, 0.4112], ["Li", "4c", 0.0805, 0.5249, 0.5946], ["Li", "4c", 0.2084, 0.3115, 0.046], ["Li", "4c", 0.2254, 0.6758, 0.7678], ["B", "2b", 0, 0.1488, 0.5], ["B", "4c", 0.0053, 0.8547, 0.4093], ["B", "4c", 0.0127, 0.7161, 0.7654], ["B", "4c", 0.0485, 0.4173, 0.164], ["B", "4c", 0.1457, 0.5602, 0.9257], ["B", "4c", 0.1572, 0.9091, 0.3162], ["O", "2b", 0, 0.3376, 0.5], ["O", "2b", 0, 0.7477, 0.5], ["O", "4c", 0.0462, 0.0453, 0.5892], ["O", "4c", 0.0517, 0.5333, 0.2454], ["O", "4c", 0.0629, 0.4119, 0.9144], ["O", "4c", 0.0633, 0.75, 0.6813], ["O", "4c", 0.07, 0.8637, 0.2253], ["O", "4c", 0.1181, 0.7105, 0.8587], ["O", "4c", 0.1305, 0.8771, 0.4067], ["O", "4c", 0.1408, 0.3125, 0.1587], ["O", "4c", 0.2362, 0.4805, 0.6831], ["O", "4c", 0.2504, 0.0558, 0.0012]], "relaxed_in": "r²SCAN", "starting_structure": "a measured one from the Crystallography Open Database"}, "notes_on_the_results": {"notes": ["Band gap (LC-ωPBE): 11.65 eV, indirect, from a point near k = (0, 0.67, 0) to Γ. The least direct gap is 11.83 eV, at Γ. r²SCAN's own gap is 4.99 eV, and its least direct gap is 5.13 eV. Here k is in the reciprocal axes of the conventional cell."]}, "run_times": {"this_calculation": ["LC-ωPBE single point (44 atoms, 15 k-points): 4.0 min on 16 vCPUs (AMD EPYC).", "The DFT code, double-range-separated hybrid single point with band energies (44 atoms, 15 k-points, bands at 6 k-points): 6.4 min on 16 vCPUs (Intel Xeon).", "Together these used 2.8 vCPU-hours."]}}